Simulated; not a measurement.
{"formula": "Sn3GeO8", "space_group": "Immm", "property": "point defect", "of": {"defect": "Sb on Sn's site", "site": ["Sn", "2a", 0, 0, 0]}, "method": {"name": "HSE06 supercell at one k-point, with the atoms relaxed from where r²SCAN left them after a search in PBEsol, and corrected for its size, with r²SCAN's changes of energy in a larger supercell of 252 atoms", "program": "VASP 6.6.1, with our DFT code for the band gap and the permittivities, and pydefect 0.10.1 for the correction", "known_error": "Twenty donors' levels were 0.13 eV from measured ones on average, but the eight deeper than 0.1 eV were 0.3 off and the worst 1.2; those tests had no larger supercell and no relaxation in the hybrid."}, "notes": ["Only the nearest neighbours are listed, so longer bonds may be left out. An element's sites are numbered in the order in which the structure lists them.", "The remaining notes are on the crystal's structure and ground state.", "The gap of an oxide of Zn, Cd, In or tetravalent Sn in r²SCAN is often half the real one."], "caution": "Some of these results are doubtful; see the notes after them.", "structure": {"cell": {"a": 6.239, "b": 6.609, "c": 6.627}, "sites": [["Sn", "2a", 0, 0, 0], ["Sn", "4f", 0.2494, 0.5, 0], ["Ge", "2b", 0, 0.5, 0.5], ["O", "4g", 0, 0.3028, 0], ["O", "4h", 0, 0.2028, 0.5], ["O", "8m", 0.2675, 0, 0.1874]], "relaxed_in": "r²SCAN", "starting_structure": "an ordered model of a disordered alloy, made by putting other elements into a structure from the Materials Project or the Crystallography Open Database and relaxing it with the learned potential PET-OMat"}, "values": {"host_band_gap_eV": 2.89, "stable_charges": [1, 0], "transition_levels": [{"charges": "+1/0", "above_valence_band_eV": 2.87, "below_conduction_band_eV": 0.02, "kind": "shallow donor"}]}, "ground_state": {"method": "r²SCAN", "program": "our DFT code", "energy_above_hull_meV_per_atom": 35, "magnetic_order": "none"}, "notes_on_the_results": {"notes": ["Charges from +1 to −1 were calculated, in a supercell of 96 atoms whose images lie 11.2 Å apart. There, at one mean-value k-point, away from Γ, VASP relaxed 19 defect structures with PBEsol, and then, with r²SCAN, the best at each charge that the defect held. A relaxation stops, often at its first step in the second functional, once it is predicted to gain under 4 meV more in the first or 8 meV in the second, and that gain is counted. One that runs out of steps may have up to 50 meV left. The size correction (after Kumagai and Oba) uses a static permittivity of 10.2 to 13.8 by axis. Each of two sites of Sn had its own search through the charges. The numbers here are for the site Sn1, on which the defect costs least in r²SCAN, to within 0.05 eV, at a charge of +1.", "VASP then relaxed the perfect cell and two of the defect's structures in HSE06, on the same lattice. The perfect cell's atoms moved by up to 0.01 Å, which gained 0.01 eV, and the defect's structures were given the same moves beforehand. The valence-band top is the perfect cell's highest level, moved by r²SCAN's step from its k-point to the true top. The gap of 2.89 eV is HSE06's by our DFT code on r²SCAN's structure, plus the 0.02 eV by which relaxing widened it at the cell's k-point. These values leave out spin–orbit coupling, which hardly changes the ground state's gap.", "With r²SCAN, VASP also relaxed the states that are stable or nearly so in a larger supercell, of 252 atoms whose images lie 14.6 Å apart, and corrected them likewise. That changed their energies by 0.00 eV at +1. HSE06 wasn't run in that cell, and its energies at those charges are given the same changes.", "As the Fermi level rises through the gap, the defect's charge goes from +1 to 0. (+1/0) is shallow: no deeper state of its electron was found, and a hydrogen-like model with a calculated band mass of 0.23 free-electron masses binds it by roughly 0.02 eV. No negative state was found to be stable in the gap.", "Counting from the valence-band top, the study from r²SCAN's energies, in HSE06's gap of 2.87 eV on r²SCAN's structure, has (+1/0) shallow, about 0.02 eV from the conduction-band bottom by a hydrogen-like model.", "At a charge of +1, it has 6 O at 1.94 to 2.00 Å, where Sn had 6 O at 2.00 to 2.08 Å.", "In HSE06 some of the charge is in a band at a charge of 0, so that state is left out.", "The defect's own relaxation in HSE06 gained 0.01 eV at +1.", "At a charge of −1 the extra electrons spread widely from each of the search's usual starting structures that settled in PBEsol, whose conduction band lies too low. So four distorted starting structures were relaxed again at a k-point where that band lies 0.89 eV higher. None gave a settled structure with those electrons localised in the gap. A DX centre isn't ruled out.", "The levels on the other site are only for information, and are from r²SCAN's energies in the first supercell, counted from HSE06's valence-band top. On Sn2 it costs as much in mid-gap, and has (+1/0) shallow, about 0.02 eV from the conduction-band bottom by a hydrogen-like model.", "These further numbers aren't settled. A state at a charge of 0 isn't counted, since some of the charge is in a band. If it is counted, then by HSE06's own states, at +1 and 0, (+1/0) lies 0.66 eV inside the conduction band. The energy of so spread an electron depends on the cell. At its one k-point, the perfect crystal's lowest empty level lies 1.04 eV above the conduction-band bottom, and the electron gains up to 0.12 eV by exchange with itself.", "A shallow level's depth isn't the hybrid's own, since the model takes its mass and permittivity from the study in r²SCAN. HSE06 often makes so wide a gap too narrow, by a few tenths of an eV or, in the widest, by over 2 eV, so levels may lie further from one edge or both than is given, and one just inside the true gap may be missed."]}, "run_times": {"this_property": ["Our DFT code, r²SCAN single point (12 atoms, 4×4×4 k-mesh): 4 s on 4 vCPUs (AMD EPYC).", "Our DFT code, HSE06 single point (12 atoms, 4×4×4 k-mesh): 16 s on 16 vCPUs (AMD EPYC).", "Our DFT code, r²SCAN single point with band energies (12 atoms, 5×5×5 k-mesh, bands at 4 k-points): 7 s on 4 vCPUs (AMD EPYC).", "Our DFT code, r²SCAN DFPT Γ-point phonons, permittivity and Born charges with their ground state (12 atoms, 108 k-points, further k-points of its own for the field's response): 29 s on 16 vCPUs (AMD EPYC).", "pydefect, finite-size charge corrections, 23 runs: 2 to 3 s each on 4 vCPUs, summing to 50 s.", "Its runs, timed or not, include those on the perfect crystal, and the semilocal search for the defect's structures."]}}